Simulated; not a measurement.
{"formula": "La2Cu4Zn3Al", "space_group": "P-4m2", "property": "electric field gradients and quadrupole couplings", "method": {"name": "r²SCAN", "program": "dft", "known_error": "In our tests on 74 crystals, 83 quadrupole couplings of various elements lay typically 10% from the measured ones, and within 25% four times in five, though small ones can be far off."}, "notes": ["The gradients are for atoms at rest. Vzz is the tensor's principal value of largest size. A coupling is the size of eQVzz/h, for the isotope's tabulated quadrupole moment Q (Stone, IAEA, INDC(NDS)-0833, 2021). A site's number counts its element's sites in the structure's order."], "caution": "Some of these results are doubtful; see the notes after them.", "values": {"sites": {"La": {"Vzz_1e21_V_per_m2": 2.45, "asymmetry": 0.75, "isotope": "139La", "quadrupole_coupling_size_MHz": 12.2, "highest_NQR_line_MHz": 2.46}, "Cu1": {"Vzz_1e21_V_per_m2": 5.97, "asymmetry": 0.0, "Vzz_axis": "along c", "isotope": "63Cu", "quadrupole_coupling_size_MHz": 31.8, "highest_NQR_line_MHz": 15.9}, "Cu2": {"Vzz_1e21_V_per_m2": 4.66, "asymmetry": 0.0, "Vzz_axis": "along c", "isotope": "63Cu", "quadrupole_coupling_size_MHz": 24.8, "highest_NQR_line_MHz": 12.4}, "Cu3": {"Vzz_1e21_V_per_m2": -1.15, "asymmetry": 0.95, "Vzz_axis": "at right angles to c", "isotope": "63Cu", "quadrupole_coupling_size_MHz": 6.09, "highest_NQR_line_MHz": 3.47}, "Zn1": {"Vzz_1e21_V_per_m2": 2.18, "asymmetry": 0.0, "isotope": "67Zn", "quadrupole_coupling_size_MHz": 6.44, "highest_NQR_line_MHz": 1.93}, "Zn2": {"Vzz_1e21_V_per_m2": -1.39, "asymmetry": 0.39, "isotope": "67Zn", "quadrupole_coupling_size_MHz": 4.09, "highest_NQR_line_MHz": 1.19}, "Al": {"Vzz_1e21_V_per_m2": -0.61, "asymmetry": 0.0, "isotope": "27Al", "quadrupole_coupling_size_MHz": 2.16, "highest_NQR_line_MHz": 0.648}}}, "structure": {"cell": {"a": 4.367, "c": 9.57}, "sites": [["La", "2g", 0, 0.5, 0.2416], ["Cu", "1a", 0, 0, 0], ["Cu", "1b", 0.5, 0.5, 0], ["Cu", "2g", 0, 0.5, 0.627], ["Zn", "1c", 0.5, 0.5, 0.5], ["Zn", "2g", 0, 0.5, 0.8819], ["Al", "1d", 0, 0, 0.5]], "relaxed_in": "r²SCAN", "starting_structure": "a calculated one from the Alexandria database"}, "ground_state": {"method": "r²SCAN", "program": "dft", "energy_above_hull_meV_per_atom": 53, "magnetic_order": "none"}, "notes_on_the_results": {"notes": ["By Löwdin's projections, Cu1's d orbitals hold 9.78 electrons, and dxy + dx²−y² − (dxz + dyz)/2 − dz² is +0.01, with z along the axis of Vzz; Cu2's d orbitals hold 9.77 electrons, and dxy + dx²−y² − (dxz + dyz)/2 − dz² is +0.01, with z along the axis of Vzz; Cu3's d orbitals hold 9.74 electrons, and dxy + dx²−y² − (dxz + dyz)/2 − dz² is +0.03, with z along the axis of Vzz. These counts move charge from anions to cations, so they compare only between sites with like neighbours, and to about 0.03 electron. A positive imbalance makes Vzz more positive, but uneven p orbitals, which aren't counted, often outweigh it.", "At La, Zn1, Zn2 and Al, a coarser mesh of k-points may change the gradient by up to a quarter, or by 0.04 × 10²¹ V/m² where it is small.", "Where the asymmetry is near 1, Vzz's sign and axis say little."]}, "run_times": {"this_property": ["r²SCAN single point with electric field gradients (10 atoms, 2,028 k-points): 38 s on 16 vCPUs (AMD EPYC).", "r²SCAN single point with electric field gradients (10 atoms, 1,024 k-points): 72 s on 4 vCPUs (AMD EPYC).", "r²SCAN single point (10 atoms, 486 k-points): 56 s on 4 vCPUs (AMD EPYC).", "Together these used 19 vCPU-minutes."]}}